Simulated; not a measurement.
{"formula": "Mg3Sb", "space_group": "I4/mmm", "property": "electric field gradients and quadrupole couplings", "method": {"name": "r²SCAN", "program": "dft", "known_error": "In our tests on 74 crystals, 83 quadrupole couplings of various elements lay typically 10% from the measured ones, and within 25% four times in five, though small ones can be far off."}, "notes": ["The gradients are for atoms at rest. Vzz is the tensor's principal value of largest size. A coupling is the size of eQVzz/h, for the isotope's tabulated quadrupole moment Q (Stone, IAEA, INDC(NDS)-0833, 2021). A site's number counts its element's sites in the structure's order.", "Spin–orbit coupling is left out, which can move the gradients at and beside Sb. In our tests it moved some heavy elements' by next to nothing, and Bi's in Bi₂Se₃ by over half."], "caution": "Some of these results are doubtful; see the notes after them.", "structure": {"cell": {"a": 4.305, "c": 19.576}, "sites": [["Mg", "4c", 0, 0.5, 0], ["Mg", "4d", 0, 0.5, 0.25], ["Mg", "4e", 0, 0, 0.1264], ["Sb", "4e", 0, 0, 0.3867]], "relaxed_in": "r²SCAN", "starting_structure": "a calculated one from the Alexandria database"}, "values": {"sites": {"Mg1": {"Vzz_1e21_V_per_m2": -0.37, "asymmetry": 0.43, "isotope": "25Mg", "quadrupole_coupling_size_MHz": 1.77, "highest_NQR_line_MHz": 0.514}, "Mg2": {"Vzz_1e21_V_per_m2": 0.82, "asymmetry": 0.0, "isotope": "25Mg", "quadrupole_coupling_size_MHz": 3.96, "highest_NQR_line_MHz": 1.19}, "Mg3": {"Vzz_1e21_V_per_m2": -0.72, "asymmetry": 0.0, "isotope": "25Mg", "quadrupole_coupling_size_MHz": 3.44, "highest_NQR_line_MHz": 1.03}, "Sb": {"Vzz_1e21_V_per_m2": 2.93, "asymmetry": 0.0, "Vzz_axis": "along c", "isotope": "121Sb", "quadrupole_coupling_size_MHz": 38.4, "highest_NQR_line_MHz": 11.5}}}, "ground_state": {"method": "r²SCAN", "program": "dft", "energy_above_hull_meV_per_atom": 143, "magnetic_order": "none"}, "notes_on_the_results": {"notes": ["At Sb, a coarser mesh of k-points changes the gradient by 5%.", "By Löwdin's projections, Sb's p orbital along the axis of Vzz holds 1.57 electrons, and the two across it 1.58 each on average. These counts move charge from anions to cations, so they compare only between sites with like neighbours, and to about 0.03 electron. In our tests an imbalance of under 0.2 electron followed the gradient poorly.", "At Mg1, Mg2 and Mg3, a coarser mesh of k-points may change the gradient by up to a quarter, or by 0.04 × 10²¹ V/m² where it is small.", "The remaining notes are on the crystal's structure and ground state.", "Another structure of this formula, one from the Materials Project in space group Pm-3m, lies 8 meV per atom below the crystal."]}, "run_times": {"this_property": ["r²SCAN single point with electric field gradients (8 atoms, 2,352 k-points): 9 s on 16 vCPUs (AMD EPYC).", "r²SCAN single point with electric field gradients (8 atoms, 1,125 k-points): 15 s on 4 vCPUs (AMD EPYC).", "r²SCAN single point (8 atoms, 512 k-points): 14 s on 4 vCPUs (AMD EPYC).", "Together these used 4.3 vCPU-minutes."]}}